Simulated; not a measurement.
{"material": "amorphous SiO₂/largely crystalline HfO₂ with an oxide layer of 50% Ag and 50% Sr, at 10.9×10¹⁴ cations/cm²", "family": "thinner and thicker dipole layers between amorphous silica and largely crystalline hafnia", "design": {"dopant": "Ag", "codopant": "Sr", "share": 50, "cations": 12}, "added_cations_1e14_per_cm2": {"Ag": 5.44, "Sr": 5.44}, "method": "Learned potentials made this structure. NEP89 quenched the two films, and PET-MAD relaxed them, and then, with every mass set to 25 u, melted the middle of the stack at 5000 K, held it at 3200 K for 4.5 ps, cooled it to 1400 K in 9 ps and then to 100 K, and relaxed it. r²SCAN at 500 eV (PAW, Γ point, dipole correction) then relaxed it for up to 12 steps, towards 0.12 eV/Å. Atoms tagged 0 stayed where the potentials put them, and those tagged 2 moved as one body. The undoped stacks' and crystalline oxides' values were calculated beforehand in the DFT code, with the same PAW files. A threshold shift is the vacuum step of a blank, which is the same stack with a layer of HfO₂, less this stack's. The blank's layer has as many cations as this one. What HSE06 adds to the blank is taken from a blank with eight. No cell was tested for whether bonds still join the silica to the hafnia.", "check_against_measurements": "At this dose the method failed its check. With La, Al and Y, mean shifts from the blank were 0.37 V off, where predicting no shift gives 0.29, though the three came out in the measured order. From the stack with no layer, which wasn't the check's zero, they were 0.20 V off. The measured values were interpolated or scaled from other doses, and the other elements and quantities are unchecked at this one. No measured shift was compared for Ag. Measured with Sr alone, in other stacks: the most negative of five caps of unknown dose (Kirsch et al., Applied Physics Letters, 2008), whose shifts were 0.25 to 0.6 V in size (Sivasubramani et al., VLSI Symposium 2007).", "limits": "There is no silicon channel, gate metal or fixed charge, and the layer was put at the interface by hand. The potentials have no explicit long-range electrostatics. PET-MAD's energies favour large dipoles more than r²SCAN's do, so it probably exaggerates differences between layers. The slab's free faces can set its gap. The melt's height is fixed by an assumed volume for each oxide, which the added thickness mostly repeats.", "note": "This is one small glass. Its step scatters from glass to glass by 0.6 to 1.2 V, depending on the layer, so only the mean of many is a prediction. A state's shares are as the DFT code divides it among the atoms, and another division would give other shares.", "zero_of_the_shifts": "The blank only adds HfO₂ to HfO₂, which should shift nothing, yet its vacuum step lies 0.41 ± 0.05 V from that of the stack with no layer, for an unknown cause. So the zero of these shifts is unsure by about that much, and those from the blank were mostly more negative than the measured ones.", "threshold_shift_of_all_cells_V": {"mean": -1.502, "standard_error": 0.084, "cells": 121, "mean_from_the_stack_with_no_layer": -1.075}, "r2SCAN": {"vacuum_step_hafnia_less_silica_eV": -0.388, "slab_gap_eV": 2.153, "highest_filled_state_shares": {"Si": 0.01, "O": 0.51, "Hf": 0.01, "Sr": 0.01, "Ag": 0.47}, "lowest_empty_state_shares": {"Si": 0.01, "O": 0.34, "Hf": 0.02, "Sr": 0.04, "Ag": 0.59}, "threshold_shift_V": -0.927, "largest_force_left_eV_per_angstrom": 0.333, "dopants": {"Ag": {"effective_coordination_number": 2.21, "oxygen_bond_angstrom": 2.153, "share_of_its_oxygens_on_Si": 0.55, "share_of_its_oxygens_on_Hf": 0.45}, "Sr": {"effective_coordination_number": 4.87, "oxygen_bond_angstrom": 2.533, "share_of_its_oxygens_on_Si": 0.52, "share_of_its_oxygens_on_Hf": 0.52}}, "Si_O_Si_bridges": 42, "oxygens_on_one_Si": 12, "O_O_bonds": 0}, "structure_from_the_learned_potentials": {"cell_angstrom": [10.5, 10.5, 30.0], "elements": "Si Si Si Si O Si O O O O O O O O Si O Si O O O O Si Si O Si O Si Si O Si O Si O O Si O O Si Si O Si O O O Si O Si O O O O O O O O Si O O O Si O O O O O O Si O O O Si O O O O Hf Hf Hf O O Hf O Hf O Hf O O Hf O O Hf Hf O O Hf Hf O O Hf Hf O O O O Hf O O Hf O Hf O O Hf O O O O O O O Hf O O O O Hf Hf O O O O O Hf Hf O O O O O O O O Hf Hf Sr O O O O O Ag Ag Sr O O Sr Sr Sr Ag Sr Ag Ag O Ag O", "tags": "101101010100101010011001100100000010100100011100110111110010110101011110122222222111122111122121111111221112212121212212111211212211122212122222111111111111111111111", "positions_angstrom": [[4.846, 9.121, 11.835], [0.029, 0.477, 6.278], [2.748, 0.406, 12.968], [1.457, 1.11, 10.047], [0.359, 4.674, 5.639], [6.998, 2.878, 10.973], [9.82, 3.483, 7.661], [7.246, 1.301, 11.288], [0.684, 6.24, 7.848], [6.451, 9.358, 11.488], [0.181, 1.954, 5.626], [3.672, 9.9, 7.93], [10.09, 7.53, 10.08], [10.15, 7.222, 5.65], [4.503, 3.883, 9.566], [7.643, 7.976, 5.728], [10.338, 6.194, 9.244], [6.54, 6.491, 7.526], [8.519, 3.264, 5.358], [5.946, 0.039, 9.218], [10.046, 10.494, 15.137], [5.299, 6.483, 8.538], [2.772, 0.63, 7.329], [1.636, 9.842, 13.55], [7.06, 10.452, 10.424], [7.267, 3.893, 7.58], [9.726, 9.904, 8.799], [1.492, 3.952, 10.878], [4.418, 3.445, 8.029], [9.18, 8.419, 6.154], [9.658, 9.838, 5.478], [4.358, 3.107, 6.459], [4.987, 6.878, 5.447], [2.139, 1.494, 8.557], [5.464, 7.99, 16.32], [1.559, 10.446, 6.486], [4.881, 7.553, 12.236], [0.732, 6.16, 6.218], [6.57, 6.749, 5.937], [5.353, 7.993, 9.064], [3.713, 6.039, 6.11], [9.44, 8.628, 7.773], [3.912, 6.239, 7.714], [3.019, 1.617, 13.942], [4.704, 9.488, 9.094], [5.076, 8.23, 14.755], [8.556, 4.02, 8.535], [9.779, 0.637, 7.722], [4.194, 10.102, 12.901], [0.004, 7.92, 14.178], [2.232, 6.563, 5.717], [0.787, 2.543, 10.419], [5.344, 5.358, 9.706], [1.625, 4.181, 12.444], [8.159, 3.245, 9.878], [0.636, 9.367, 14.754], [7.074, 5.351, 5.287], [8.817, 5.601, 8.858], [7.01, 3.926, 12.153], [9.993, 3.36, 6.049], [0.607, 5.102, 10.168], [2.327, 0.787, 11.398], [3.708, 4.437, 5.762], [0.517, 10.285, 9.754], [3.584, 1.677, 6.37], [4.896, 9.192, 17.24], [7.146, 3.866, 5.956], [5.455, 2.868, 10.368], [3.947, 9.389, 10.508], [8.449, 9.967, 9.8], [4.894, 6.923, 13.788], [5.812, 2.971, 5.725], [1.221, 2.692, 19.732], [0.77, 6.713, 24.66], [7.774, 6.713, 24.653], [4.274, 0.094, 23.182], [6.023, 2.759, 24.283], [7.773, 0.096, 23.184], [6.023, 4.229, 22.89], [9.525, 6.758, 22.697], [9.522, 2.758, 24.29], [6.886, 2.502, 15.782], [0.967, 7.753, 17.755], [9.352, 1.054, 19.132], [2.573, 6.716, 20.519], [6.024, 6.757, 22.697], [9.524, 4.23, 22.899], [6.316, 7.42, 20.659], [6.144, 9.283, 19.792], [10.091, 6.279, 18.507], [9.863, 9.547, 20.234], [7.774, 5.344, 23.18], [7.769, 3.906, 24.71], [0.849, 5.475, 21.077], [0.773, 5.346, 23.186], [5.973, 1.041, 20.496], [4.368, 2.58, 20.533], [2.624, 8.037, 18.777], [0.614, 4.349, 18.78], [2.594, 1.519, 20.516], [2.805, 0.478, 18.786], [5.677, 0.943, 18.588], [2.52, 1.51, 22.7], [2.522, 9.482, 22.899], [9.025, 2.268, 20.599], [1.687, 6.229, 16.649], [0.8, 0.251, 21.072], [0.771, 0.096, 23.186], [6.025, 1.506, 22.7], [5.478, 4.242, 19.951], [2.519, 6.76, 22.702], [0.191, 3.436, 17.115], [4.273, 5.345, 23.181], [4.21, 5.373, 21.077], [4.275, 6.711, 24.656], [8.38, 8.081, 20.355], [9.522, 9.481, 22.894], [4.274, 3.904, 24.708], [4.183, 0.096, 21.032], [6.024, 9.478, 22.893], [4.158, 9.428, 19.14], [7.918, 0.382, 21.09], [7.677, 5.69, 21.155], [0.772, 1.464, 24.661], [10.085, 9.244, 18.274], [9.524, 6.325, 20.544], [2.523, 2.758, 24.286], [9.424, 4.131, 19.888], [7.772, 9.155, 24.71], [0.77, 9.156, 24.711], [0.584, 7.925, 20.438], [2.429, 5.337, 18.974], [3.494, 5.253, 17.123], [2.522, 8.009, 24.287], [4.274, 9.153, 24.71], [0.773, 3.906, 24.713], [1.356, 9.024, 16.18], [7.773, 1.463, 24.659], [4.249, 7.91, 20.618], [4.272, 1.462, 24.655], [2.523, 4.231, 22.897], [9.522, 1.509, 22.703], [6.023, 8.007, 24.283], [9.522, 8.007, 24.283], [0.665, 0.936, 17.401], [7.08, 2.838, 20.325], [4.886, 6.541, 16.677], [3.314, 3.894, 15.78], [7.092, 7.994, 16.538], [6.09, 6.128, 19.211], [10.366, 7.817, 12.078], [7.796, 5.971, 17.728], [7.144, 6.252, 11.51], [3.076, 3.996, 10.294], [3.579, 6.057, 13.951], [7.517, 9.976, 17.899], [4.621, 1.962, 16.678], [1.298, 5.584, 14.407], [6.768, 4.348, 14.807], [3.899, 3.676, 13.289], [8.628, 7.787, 15.163], [8.34, 1.163, 15.045], [6.308, 6.111, 13.767], [8.642, 3.319, 16.708], [4.752, 3.97, 18.162]]}, "structure_after_r2SCAN": {"cell_angstrom": [10.5, 10.5, 30.0], "elements": "Si Si Si Si O Si O O O O O O O O Si O Si O O O O Si Si O Si O Si Si O Si O Si O O Si O O Si Si O Si O O O Si O Si O O O O O O O O Si O O O Si O O O O O O Si O O O Si O O O O Hf Hf Hf O O Hf O Hf O Hf O O Hf O O Hf Hf O O Hf Hf O O Hf Hf O O O O Hf O O Hf O Hf O O Hf O O O O O O O Hf O O O O Hf Hf O O O O O Hf Hf O O O O O O O O Hf Hf Sr O O O O O Ag Ag Sr O O Sr Sr Sr Ag Sr Ag Ag O Ag O", "tags": "101101010100101010011001100100000010100100011100110111110010110101011110122222222111122111122121111111221112212121212212111211212211122212122222111111111111111111111", "positions_angstrom": [[4.819, 9.131, 11.813], [0.029, 0.477, 6.278], [2.801, 0.446, 12.865], [1.443, 1.141, 10.028], [0.359, 4.674, 5.639], [7.021, 2.865, 10.957], [9.82, 3.483, 7.661], [7.23, 1.281, 11.296], [0.684, 6.24, 7.848], [6.442, 9.283, 11.445], [0.181, 1.954, 5.626], [3.672, 9.9, 7.93], [10.078, 7.537, 10.067], [10.15, 7.222, 5.65], [4.514, 3.879, 9.567], [7.643, 7.976, 5.728], [10.341, 6.197, 9.242], [6.54, 6.491, 7.526], [8.519, 3.264, 5.358], [5.944, 0.04, 9.217], [10.228, 10.378, 14.901], [5.299, 6.483, 8.538], [2.772, 0.63, 7.329], [1.79, 9.728, 13.302], [7.053, 10.429, 10.427], [7.267, 3.893, 7.58], [9.726, 9.904, 8.799], [1.501, 3.97, 10.878], [4.418, 3.445, 8.029], [9.18, 8.419, 6.154], [9.658, 9.838, 5.478], [4.358, 3.107, 6.459], [4.987, 6.878, 5.447], [2.139, 1.494, 8.557], [5.674, 8.325, 16.026], [1.559, 10.446, 6.486], [4.669, 7.556, 12.164], [0.732, 6.16, 6.218], [6.57, 6.749, 5.937], [5.354, 7.996, 9.054], [3.713, 6.039, 6.11], [9.44, 8.628, 7.773], [3.912, 6.239, 7.714], [2.893, 1.645, 13.896], [4.702, 9.49, 9.093], [5.155, 8.397, 14.486], [8.556, 4.02, 8.535], [9.779, 0.637, 7.722], [4.322, 10.294, 12.786], [0.287, 7.778, 14.118], [2.232, 6.563, 5.717], [0.772, 2.572, 10.412], [5.352, 5.354, 9.697], [1.655, 4.218, 12.437], [8.172, 3.178, 9.837], [0.872, 9.29, 14.584], [7.074, 5.351, 5.287], [8.817, 5.601, 8.858], [7.084, 3.973, 12.078], [9.993, 3.36, 6.049], [0.617, 5.118, 10.165], [2.39, 0.866, 11.313], [3.708, 4.437, 5.762], [0.51, 10.304, 9.757], [3.584, 1.677, 6.37], [5.182, 9.598, 16.89], [7.146, 3.866, 5.956], [5.466, 2.871, 10.373], [3.919, 9.393, 10.482], [8.446, 9.966, 9.795], [4.856, 6.982, 13.73], [5.812, 2.971, 5.725], [1.834, 2.916, 18.993], [1.241, 6.971, 24.266], [8.244, 6.971, 24.258], [4.744, 0.352, 22.788], [6.493, 3.017, 23.888], [8.243, 0.354, 22.79], [6.493, 4.487, 22.496], [9.995, 7.016, 22.303], [9.992, 3.016, 23.895], [7.193, 2.538, 15.374], [1.242, 7.985, 17.646], [9.822, 1.372, 18.76], [3.13, 6.801, 20.15], [6.494, 7.015, 22.303], [9.994, 4.488, 22.504], [6.79, 7.673, 20.28], [6.532, 9.53, 19.34], [10.345, 6.512, 18.143], [10.214, 9.88, 19.876], [8.244, 5.602, 22.785], [8.239, 4.164, 24.316], [1.32, 5.787, 20.681], [1.244, 5.604, 22.791], [6.448, 1.264, 20.086], [4.836, 2.826, 20.055], [3.077, 8.116, 18.46], [1.066, 4.658, 18.22], [3.04, 1.801, 20.07], [3.295, 0.68, 18.385], [6.461, 1.384, 18.186], [2.99, 1.768, 22.306], [2.992, 9.74, 22.504], [9.477, 2.566, 20.237], [1.894, 6.188, 16.697], [1.251, 0.544, 20.657], [1.241, 0.354, 22.791], [6.495, 1.764, 22.305], [6.021, 4.476, 19.565], [2.989, 7.018, 22.307], [0.432, 3.742, 16.576], [4.743, 5.603, 22.787], [4.751, 5.591, 20.706], [4.745, 6.969, 24.261], [8.788, 8.339, 20.054], [9.992, 9.739, 22.499], [4.744, 4.162, 24.314], [4.622, 0.352, 20.61], [6.494, 9.736, 22.499], [4.51, 9.559, 18.859], [8.396, 0.586, 20.687], [8.124, 5.881, 20.746], [1.243, 1.722, 24.266], [10.398, 9.541, 17.916], [9.951, 6.568, 20.151], [2.993, 3.016, 23.891], [10.004, 4.339, 19.498], [8.242, 9.413, 24.316], [1.24, 9.414, 24.317], [0.941, 8.209, 19.878], [3.024, 5.363, 18.706], [3.889, 5.404, 16.817], [2.992, 8.267, 23.892], [4.744, 9.411, 24.315], [1.243, 4.164, 24.318], [1.693, 9.067, 15.954], [8.243, 1.721, 24.265], [4.712, 8.125, 20.338], [4.742, 1.72, 24.26], [2.993, 4.489, 22.502], [9.992, 1.767, 22.309], [6.494, 8.265, 23.888], [9.992, 8.265, 23.889], [1.125, 1.233, 17.003], [7.568, 3.11, 20.04], [5.13, 6.901, 16.515], [3.469, 3.854, 15.709], [7.3, 8.322, 16.123], [6.571, 6.395, 18.833], [10.49, 7.717, 12.046], [7.689, 5.889, 16.923], [7.195, 6.328, 11.434], [3.08, 3.994, 10.283], [3.61, 6.092, 14.18], [7.991, 10.235, 17.443], [4.953, 2.02, 16.542], [1.248, 5.349, 14.59], [6.932, 4.44, 14.582], [3.907, 3.704, 13.294], [8.842, 7.739, 14.927], [8.633, 1.192, 14.623], [6.257, 6.162, 13.592], [8.922, 3.394, 16.25], [5.364, 4.268, 17.721]]}, "run_times": ["melt and quench of 2 cells with the learned potential PET-MAD, 64 runs (165 atoms): 2,866 to 7,043 s each on 4 vCPUs (AMD EPYC, Intel Xeon).", "r²SCAN relaxation, 124 runs (165 atoms): 115 to 1,288 s each on 16 vCPUs (AMD EPYC, Intel Xeon).", "HSE06 single point, 4 runs (165 atoms): 513 to 999 s each on 16 vCPUs (AMD EPYC, Intel Xeon)."]}